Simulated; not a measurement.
{"formula": "Li2Pt(OH)6", "space_group": "P-3", "property": "large polarons", "method": {"name": "r²SCAN+rVV10, by Fröhlich's model and Feynman's solution of it, from the band masses, the Born charges and the vibrations at Γ, with the response to a field in r²SCAN", "program": "dft", "known_error": "In our tests on six simple semiconductors and halides, the electrons' coupling lay within 20% of the value that follows from measurements in five (listed by Devreese, arXiv:cond-mat/0004497) and was half of it in CuCl (whose measured phonon we took from memory), and holes, edges of d or f bands and compounds of Pb, Bi or Po weren't tested."}, "notes": ["Spin–orbit coupling is left out. Where an edge is made of the levels of Pt, other than s levels, it can change that carrier's mass severalfold, and the other values change with the mass.", "Masses are in electron masses, at the polar phonons' energy from each band edge, and α is the Fröhlich coupling. The model leaves out short-range forces, which can trap a carrier whatever its α.", "Here k is in the reciprocal vectors of the cell that is given.", "The remaining notes are on the crystal's structure and ground state.", "In our tests on compounds of Rh, Ir, Pd, Pt or Au with oxygen or a halogen, the gap in r²SCAN+rVV10 was typically 30 to 50% narrower than HSE06's, which may itself be too wide."], "values": {"electron_frohlich_coupling": 3.07, "electron_polaron_binding_meV": 227, "electron_polaron_mass_m_e": 3.3, "hole_frohlich_coupling": null, "hole_polaron_binding_meV": null, "hole_polaron_mass_m_e": null, "mean_longitudinal_polar_phonon_meV": 71}, "structure": {"cell": {"a": 5.315, "c": 4.45}, "sites": [["Li", "2d", "1/3", "2/3", 0.0447], ["Pt", "1a", 0, 0, 0], ["O", "6g", -0.0073, 0.3168, 0.2423], ["H", "6g", 0.138, 0.7743, 0.5879]], "relaxed_in": "r²SCAN+rVV10", "starting_structure": "a calculated one from the Materials Project"}, "ground_state": {"method": "r²SCAN+rVV10", "program": "dft", "energy_above_hull_meV_per_atom": 0, "magnetic_order": "none"}, "notes_on_the_results": {"notes": ["ε∞ is 3.43 and ε₀ is 8.21, and 1/ε∞ − 1/ε₀, as a mean over directions, is 0.170. The longitudinal polar modes that screen most lie between 39 and 108 meV.", "Electrons, at L: the conductivity mass is 1.5, and α uses ⟨√m⟩² = 1.6. Summed over the polar modes, α is 3.07, and with a mean phonon of 71 meV the length √(ħ/2mω) is 5.8 Å. The polaron is bound by 227 meV, and its mass is 3.3. With the band's anisotropy, the coupling adds to the polaron's mass, to first order, as α = 3.73 would in a round band. By direction and band, the masses run from about 0.73 to 6.9 or more, so one mass stands for them only roughly. So heavy a carrier, with so short a length, may really be a small polaron, which this model doesn't describe. The band is no ellipsoid, and by a rough estimate its warping could change the polaron's mass by a tenth to a fifth.", "Holes, at M: the conductivity mass is 3.5, and α uses ⟨√m⟩² = 3.1. Summed over the polar modes, α is 4.31, and with a mean phonon of 71 meV the length √(ħ/2mω) is 4.1 Å. The polaron is bound by 325 meV, and its mass is 11. So heavy a carrier, with so short a length, may really be a small polaron, which this model doesn't describe. None of these numbers for the holes counts as a value, since in r²SCAN+rVV10 another valley at a point near k = (0.33, 0.33, 0.45), or a flat stretch of the band, lies within 0.05 eV of their edge, and the model leaves that out.", "Each band within 0.12 eV of an edge is calculated out to 0.4 Å⁻¹ from it, and interpolated smoothly between the calculated directions. The conductivity mass is from the carriers' mean squared speed in those bands, by Boltzmann's weights. Their kT is set to two fifths of the phonons' energy, so that a parabolic band's current would be carried at that energy.", "For the coupling and the range of masses, a band is taken as a parabola in each direction, which understates α and the polaron's mass where it flattens further out. Where it doesn't reach the phonons' energy, the parabola is fitted where it comes nearest to that, and is rough. In the coupling, a split-off band counts by its Boltzmann factor at 300 K, or is left out if it's over 0.04 eV away and flat in some direction. A polaron's mass is the conductivity mass times the factor that Feynman's whole solution gives for the ellipsoid that best fits its band."]}, "run_times": {"this_property": ["r²SCAN+rVV10 finite-difference Γ-point phonons with their ground state (15 atoms, 96 k-points): 54 s on 16 vCPUs (Intel Xeon).", "r²SCAN DFPT permittivity and Born charges with their ground state (15 atoms, 96 k-points, further k-points of its own for the field's response): 12 s on 16 vCPUs (AMD EPYC).", "r²SCAN+rVV10 single point with band energies, 2 runs (15 atoms, 96 k-points, bands at 189 k-points): 7 to 10 s each on 16 vCPUs (Intel Xeon).", "r²SCAN+rVV10 single point with band energies, 2 runs (15 atoms, 96 k-points, bands at 42 k-points): 9 to 10 s each on 4 vCPUs (Intel Xeon).", "Together these used 23 vCPU-minutes."]}}